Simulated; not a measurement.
{"step": "SiH3SiH2SiH2* → SiH2SiH2* + SiH3*", "face": "C54-TiSi₂(111)", "about": "Part of a network of reactions for the thermal atomic layer deposition of TiSi2 on itself. The slab was cut from the crystal at rev-vdW-DF2's lattice (a = 4.805, b = 8.267, c = 8.541 Å), and is 6.9 Å thick, with its lowest 42% of atoms held and Si outermost. In rev-vdW-DF2 it had the lowest surface energy of 26 endings of 9 low-index faces that aren't polar, each in its smallest cell, at chemical potentials midway between those of the film's equilibria with its two neighbouring solids. In rev-vdW-DF2's tests of this slab with Cl, CO and an adatom, a finer k-mesh than the energies' moved an energy of adsorption by up to 0.01 eV (1.1%), a wider cell (where the site was the same) by 0.006 eV (0.5%), and more held layers by 0.04 eV (3.5%), where the percentages are of those energies' mean size. The film is taken to be this form of the crystal, though it may grow in another, or be amorphous.", "method": "Plane-wave PAW DFT in our DFT code. rev-vdW-DF2 made the structures and vibrations, from starts that learned potentials proposed, and r²SCAN+rVV10, optB88-vdW and RPBE are single points on those structures. optB88-vdW is close kin to rev-vdW-DF2, so their agreement shows little, and RPBE has no dispersion, so it binds large fragments too weakly. A star marks what is adsorbed. Each fragment is alone in its cell on a clean face, where a film that grows is crowded and rough. Energies are electronic, with no zero-point energy unless they say so. The slab is Ti24Si48, with its lowest 30 atoms held, in a cell of 1.36 nm² by 25 Å, with a dipole correction. Its k-mesh is 2×2 shifted for structures and 3×3 for energies, which are extrapolated from a Gaussian smearing of 0.2 eV. Each energy had a search for lower electronic states. rev-vdW-DF2's also tested for a magnet, and the other methods have spin only where it found one. Wavenumbers are with the slab held still, so by the reduced mass the stretch of a bond to one of its atoms is too low, by up to about half where that atom is much the lighter. Reactants and products are each at their lowest found, and apart, from runs that aren't among those timed here. Atoms count as bonded within 1.22 times the sum of their covalent radii plus 0.1 Å, and hollows of different stacking aren't told apart.", "search": "The learned potential PET-MAD began 18 scans and 40 guesses with the bonds half made, and refined the lowest, which it also tried at 24 other places. Another learned potential climbed from 32 copies of the lowest tops. DFT tried 2 of the lowest paths, and a lower one may exist. Moves between sites and conformers are taken to be faster than the step. One calculator jumped between all these structures, which is the likely cause of any warning on its trajectory's energy.", "known_errors": ["Against 15 barriers of small molecules on Ru, Rh, Ir and NiAl, derived from measurements (three are those of functionals that match molecular beams, one of them RPBE), the mean absolute error was 0.41 eV (46% of the mean size) in rev-vdW-DF2, 0.50 (55%) in r²SCAN+rVV10, 0.35 (39%) in optB88-vdW and 0.16 (18%) in RPBE. On average rev-vdW-DF2 put the 7 from the gas 0.56 eV (77%) too low, the 5 splittings on the surface 0.29 eV (31%) too low and the 3 recombinations 0.28 eV (22%) too high. In rev-vdW-DF2, 29 differences between them of over 0.2 eV (0.87 on average) were 58% off, and 86% had the right sign. So rev-vdW-DF2 missed our pass mark (0.2 eV and 25%, with differences under 50% off and 85% right in sign). RPBE met it. Trends between faces are barely tested. No measured case had a halogen, a precursor or a large ligand, or was on Mo or a silicide.", "A random 162 steps were searched again on PET-MAD alone, about three times as hard and from another seed. In rev-vdW-DF2 its top was over 0.1 eV lower (about 14% of a typical barrier) in 24, and that much higher in 11. Only 10 of the lower ones were converged saddles that lead to the products, and those were at most 0.5 eV lower.", "As a test of the program alone, VASP made r²SCAN+rVV10 single points on the same structures for 1099 steps of smaller fragments without spin. Its barriers differed from our DFT code's by a mean 0.004 eV (0.6% of their mean size), and by at most 0.03."], "outcome": "The top is a saddle that was converged on DFT's forces, with a negative curvature along its mode. DFT relaxations from its two sides gave the structures before and after it. Those could stop at 0.05 eV/Å, so either may be a shelf and no true minimum.", "top_above_the_reactants_eV": {"rev-vdW-DF2": 0.35, "r²SCAN+rVV10": 0.42, "optB88-vdW": 0.52, "RPBE": 0.35, "range": "0.17 eV, 41% of their mean size (0.17 eV without RPBE)"}, "reaction_energy_eV": {"rev-vdW-DF2": -0.16, "r²SCAN+rVV10": -0.12, "optB88-vdW": -0.16, "RPBE": -0.2, "range": "0.08 eV, 50% of their mean size (0.04 eV without RPBE)", "signs": "agree"}, "rates": {"about": "By transition-state theory, at kT/h over the highest in free energy of the top and the two sides, with no tunnelling, diffusion or count of equivalent paths. Where two fragments meet, a constant is per site, and is to be multiplied by both coverages. The adsorbate's atoms vibrate harmonically on a rigid slab, with imaginary modes and those under 50 cm⁻¹ raised to that, which understates the entropy of what is loosely bound.", "°C": [200, 300, 400], "forward": {"rev-vdW-DF2_zero_point_change_to_the_top_eV": 0.0, "rev-vdW-DF2_prefactor_over_the_top_at_300_°C_per_s": "2.2e+12", "log10_rate_constant_per_s": {"rev-vdW-DF2": [8.6, 9.3, 9.7], "r²SCAN+rVV10": [7.9, 8.7, 9.2], "optB88-vdW": [6.8, 7.8, 8.5], "RPBE": [8.6, 9.3, 9.7], "range": [1.8, 1.5, 1.2], "range_without_RPBE": [1.8, 1.5, 1.2]}}, "backward": {"rev-vdW-DF2_zero_point_change_to_the_top_eV": -0.04, "rev-vdW-DF2_prefactor_over_the_top_at_300_°C_per_s": "1.6e+12", "log10_rate_constant_per_s": {"rev-vdW-DF2": [7.1, 8.0, 8.6], "r²SCAN+rVV10": [6.8, 7.8, 8.4], "optB88-vdW": [5.3, 6.5, 7.4], "RPBE": [6.7, 7.6, 8.3], "range": [1.8, 1.5, 1.2], "range_without_RPBE": [1.8, 1.5, 1.2]}}}, "in_rev-vdW-DF2": {"apart": {"SiH3SiH2SiH2*": "Si to 1 Si and 1 Ti; Si to 1 Ti; H to 1 Si and 1 Ti", "SiH2SiH2*": "Si to 1 Si and 1 Ti (×2)", "SiH3*": "Si to 1 Si and 1 Ti; H to 1 Ti"}, "along_the_path": {"before": {"eV_against_the_top_on_the_structures_mesh": -0.1, "parting_Si4–Si7_Å": 2.4, "bonded": "Si to 2 Si and 2 Ti (×2); H to 1 Ti (×2)"}, "top": {"eV_against_the_top_on_the_structures_mesh": 0.0, "parting_Si4–Si7_Å": 2.59, "bonded": "Si to 2 Si and 2 Ti (×2); H to 1 Ti (×2); Si to 1 Si"}, "after": {"eV_against_the_top_on_the_structures_mesh": -0.3, "parting_Si4–Si7_Å": 3.3, "bonded": "Si to 2 Si and 2 Ti (×2); H to 1 Ti (×2); Si to 1 Si"}}, "at_the_top": {"bonds_to_the_slab_Å": {"Si1–Si(s)": [2.38, 2.7], "Si1–Ti(s)": [2.5, 2.74], "H3–Ti(s)": [1.82], "Si4–Si(s)": [2.48, 2.55], "Si4–Ti(s)": [2.58, 2.81], "H6–Ti(s)": [1.86], "Si7–Si(s)": [2.64]}, "own_bonds_Å": {"Si1–H2": 1.5, "Si1–H3": 1.71, "Si1–Si4": 2.58, "Si4–H5": 1.51, "Si4–H6": 1.69, "Si4–Si7": 2.59, "Si7–H8": 1.5, "Si7–H9": 1.5, "Si7–H10": 1.49}, "bader_charge_e": -0.71, "bader_charges_e": {"Si1": 0.81, "Si4": 0.81, "Si7": 1.85}, "work_function_eV": {"clean": 4.68, "with_it": 4.61}, "d_band_centre_of_the_bonded_atoms_when_clean_eV": 1.1, "largest_move_of_a_slab_atom_Å": 0.44, "wavenumbers_cm-1": "95i 69 121 167 184 190 236 267 294 315 432 442 457 541 569 596 642 684 824 883 921 1066 1111 1340 1451 2004 2079 2097 2108 2155", "structure_Å": "Si1 0.00 0.00 0.88; H2 0.08 0.34 2.33; H3 1.70 -0.12 0.82; Si4 -2.57 -0.09 1.01; H5 -2.33 -1.16 2.04; H6 -4.23 -0.43 0.92; Si7 -2.86 1.83 2.73; H8 -3.97 2.82 2.88; H9 -3.11 0.79 3.79; H10 -1.55 2.49 3.02; Ti(s) -1.36 0.58 -1.43; Ti(s) 1.65 -0.18 -0.99; Si(s) 0.53 2.23 -0.55; Si(s) 0.06 -2.25 0.09; Ti(s) -4.28 -0.17 -0.93; Si(s) -2.36 -1.85 -0.82; Si(s) -3.13 2.16 0.13"}}, "run_times": ["a search for a fragment's poses with the learned potential PET-MAD (82 atoms): 626 s on 16 vCPUs (AMD EPYC).", "a search for a step's saddles with the learned potential PET-MAD (82 atoms): 875 s on 16 vCPUs (AMD EPYC).", "rev-vdW-DF2 search for a saddle and its ends in our DFT code, with the learned potential PET-MAD choosing the steps (82 atoms): 450 s on 16 vCPUs (AMD EPYC).", "rev-vdW-DF2 relaxation of a slab in our DFT code (72 atoms): 25 s on 16 vCPUs (AMD EPYC).", "rev-vdW-DF2 single point on a slab in our DFT code, with a search for lower electronic states, 3 runs (72 to 82 atoms): 14 to 272 s each on 16 vCPUs (AMD EPYC).", "r²SCAN+rVV10 single point on a slab in our DFT code, with a search for lower electronic states, 2 runs (72 to 82 atoms): 85 to 125 s each on 16 vCPUs (AMD EPYC).", "optB88-vdW single point on a slab in our DFT code, with a search for lower electronic states, 2 runs (72 to 82 atoms): 27 to 51 s each on 16 vCPUs (AMD EPYC).", "RPBE single point on a slab in our DFT code, with a search for lower electronic states, 2 runs (72 to 82 atoms): 19 to 32 s each on 16 vCPUs (AMD EPYC).", "searches for saddles and their ends with a learned potential, and not DFT (82 atoms): 27 s on one shared H100.", "rev-vdW-DF2 force constants of an adsorbate by finite differences in our DFT code, 2 runs (82 atoms): 392 to 406 s each on 16 vCPUs (AMD EPYC)."]}